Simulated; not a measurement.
{"formula": "Sc2HI3", "space_group": "C2/m", "property": "relaxed structure and formation energy", "method": {"name": "r²SCAN+rVV10", "program": "our DFT code", "known_error": "On molecular and organic crystals with hydrogen in our tests, none with a Hubbard U, it put 14 formation energies 0.1 eV per atom below their measured enthalpies, and made volumes 5% too small, on average. Its competing phases and elements may have used any of our builds. Put on one zero, their energies agreed within 0.13 meV per atom in nine of ten, but about one magnetic run in fifty ended in another state."}, "notes": ["A learned potential took the relaxation's first steps, and DFT finished it. No distortion of lower symmetry was looked for, except any that an order of spins or orbitals brings, so the crystal may be unstable against one.", "The values with spin–orbit coupling rest on a further run, with no atom moved and the spins started along c. All the others leave it out. In our tests on six compounds, our DFT code and VASP differed by 0.01 eV per atom on average in the coupling's effect on the formation energy.", "The hull is built from a list of measured and predicted phases of these elements, in the same method. Most of those were relaxed by a learned potential and then loosely by DFT, which in a few left the potential's cell as it was.", "In our tests the cohesive energies of 22 transition metals missed by 0.4 eV per atom on average, and a compound carries its elements' errors in proportion.", "The states at the Fermi level are averaged over about 0.1 eV.", "A label such as Sc1 counts that element's sites, in the structure's order.", "The formation energy is relative to hcp Sc (ferromagnetic in r²SCAN+rVV10, unlike the real metal; the moments lower that metal by about 40 meV per Sc atom), H₂ molecules and solid I₂.", "Our list of phases has no other structure of this formula, so none was compared.", "Without a U, r²SCAN+rVV10 can turn an insulating oxide or halide with moments into a metal.", "r²SCAN+rVV10 can give a metal moments that are too large, or that the real one lacks, and can choose the wrong order."], "caution": "Some of these results are doubtful; see the notes after them.", "structure": {"cell": {"a": 18.169, "b": 3.833, "c": 10.514, "beta": 110.14}, "sites": [["Sc", "4i", 0.0753, 0, 0.2444], ["Sc", "4i", 0.4253, 0, 0.0296], ["H", "4i", 0.4563, 0, 0.8585], ["I", "4i", 0.0814, 0, 0.756], ["I", "4i", 0.1983, 0, 0.1336], ["I", "4i", 0.3604, 0, 0.5441]], "relaxed_in": "r²SCAN+rVV10", "before_relaxation": {"source": "a calculated one from the Alexandria database", "space_group": "C2/m", "cell": {"a": 19.487, "b": 3.828, "c": 10.641, "beta": 112.04}, "sites": [["Sc", "4i", 0.0693, 0, 0.2207], ["Sc", "4i", 0.4216, 0, 0.0361], ["H", "4i", 0.4619, 0, 0.8787], ["I", "4i", 0.0724, 0, 0.7484], ["I", "4i", 0.1923, 0, 0.1289], ["I", "4i", 0.3633, 0, 0.5654]]}}, "values": {"formation_energy_eV_per_atom": -1.139, "energy_above_hull_meV_per_atom": 36, "cohesive_energy_eV_per_atom": 3.66, "band_gap_eV": 0.0, "states_at_fermi_level_per_eV_per_atom": 0.21, "unenhanced_sommerfeld_coefficient_mJ_per_K2_per_mol_of_atoms": 0.49, "density_g_per_cm3": 4.56, "volume_Å3_per_atom": 28.64, "magnetic_order": "antiferromagnetic", "kind_of_order_is_decided_in_this_method": false, "net_moment_μB_per_formula_unit": 0.0, "formation_energy_with_spin_orbit_eV_per_atom": -1.126, "band_gap_with_spin_orbit_eV": 0.0, "states_at_fermi_level_with_spin_orbit_per_eV_per_atom": 0.21, "dimensions_of_bonding": 1, "is_polar": false, "nearest_neighbours_Å": {"Sc–H": 2.06, "Sc–I": 2.84}, "neighbours": {"Sc1": "2 H at 2.18 Å (123° apart) and 4 I (1 at 2.84, 1 at 2.85 and 2 at 2.86 Å)", "Sc2": "2 H at 2.06 and 2.07 Å (87° apart), 1 Sc at 2.99 Å and 4 I (2 at 2.99 and 2 at 3.00 Å) [ScH₂I₄ trigonal prism]", "H": "4 Sc (1 at 2.06, 1 at 2.07 and 2 at 2.18 Å)", "I1": "3 Sc (1 at 2.84 and 2 at 2.99 Å)", "I2": "3 Sc (1 at 2.85 and 2 at 3.00 Å)", "I3": "2 Sc at 2.86 Å (84° apart)"}, "lowest_mixture_of_other_formulas": [{"formula": "Sc12I25", "space_group": "P-1", "share_of_atoms": 0.74, "formation_energy_eV_per_atom": -1.326, "structure_is_from": "the Materials Project"}, {"formula": "ScH2", "space_group": "Fm-3m", "share_of_atoms": 0.25, "formation_energy_eV_per_atom": -0.775, "structure_is_from": "the Materials Project"}, {"formula": "Sc", "share_of_atoms": 0.01}], "energy_above_that_mixture_meV_per_atom": 36}, "notes_on_the_results": {"notes": ["Through its 2 H and 4 I, Sc1 shares edges with 6 Sc. Through its 2 H and 4 I, Sc2 shares edges with 7 Sc.", "The strongest bonds, judged by their lengths, form chains, and the shortest contact between those is I–I at 4.13 Å.", "The magnetic order is undecided, since the lowest states are too close to rank with confidence.", "It has no gap, as the valence and conduction bands overlap, by at least 0.45 eV.", "With spin–orbit coupling it has no gap, as the valence and conduction bands overlap by at least 0.45 eV. Without it there is none, as they overlap by at least 0.45 eV. The two overlaps come from different k-points, so a change in them needn't all be the coupling's."]}, "run_times": {"relaxation_and_ground_state": ["The learned potential PET-MAD, first guess at the structure, which DFT may not use (12 atoms): 14 s on 4 vCPUs (AMD EPYC).", "Our DFT code, r²SCAN+rVV10 single point, 2 runs (12 atoms): 8 s (60 k-points, light settings) and 25 s (36 k-points, spin-polarised) on 4 vCPUs (Intel Xeon).", "Our DFT code, r²SCAN+rVV10 single point, 32 runs (spin-polarised, light settings): from 7 s (12 atoms, 60 k-points) to 36 s (24 atoms, 32 k-points) on 16 vCPUs, summing to 8.9 min.", "Our DFT code, r²SCAN+rVV10 relaxation, 5 runs (spin-polarised): from 43 s (12 atoms, 300 k-points, 3 steps) to 2.3 min (12 atoms, 432 k-points, 2 steps) on 16 vCPUs, summing to 6.2 min.", "Our DFT code, r²SCAN+rVV10 single point with band energies, 2 runs (24 atoms, 216 k-points, spin-polarised): 2.4 min (bands at 123 k-points) and 3.5 min (bands at 30 k-points) on 16 vCPUs (Intel Xeon).", "Our DFT code, r²SCAN+rVV10 single point with density of states (24 atoms, 48 k-points, 384-point k-mesh for the density of states, spin-polarised): 1.7 min on 16 vCPUs (Intel Xeon).", "Our DFT code, r²SCAN+rVV10+SOC single point with density of states (24 atoms, 48 k-points, 384-point k-mesh for the density of states): 6.0 min on 16 vCPUs (Intel Xeon).", "Our DFT code, r²SCAN+rVV10+SOC single point with band energies (24 atoms, 48 k-points, bands at 14 k-points): 2.5 min on 16 vCPUs (Intel Xeon).", "Together these used 8.4 vCPU-hours."]}}